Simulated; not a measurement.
{"formula": "KAg2PS4", "space_group": "I-42m", "property": "the gap and the moments in a hybrid functional", "method": {"name": "a hybrid functional, starting from the crystal as relaxed in r²SCAN", "program": "dft", "settings": {"hybrid": "PBE0"}, "run_in": "PBE0", "as_run": ["The DFT code calculated the crystal as relaxed in r²SCAN, with no atom moved, in PBE0, which has 25% exact exchange at every range, with the rest of exchange and correlation from PBE."], "in_general": "Bands and any moments are made self-consistent in the hybrid from the ground state's magnetic order, with atoms held and without spin–orbit coupling. The less a crystal screens, the more exact exchange it needs. In our tests against 125 nonmagnetic solids' measured gaps, HSE06 was mostly nearer where PBE0 gave under 5 eV, which averaged 0.5 too wide. PBE0 was nearer above. Beyond 6.5 eV both fell short. The DFT code gives the levels and the moments, and our own scripts find the band edges among them."}, "notes": ["The DFT code calculated the crystal as relaxed in r²SCAN, with no atom moved, in PBE0, which has 25% exact exchange at every range, with the rest of exchange and correlation from PBE."], "values": {"band_gap_by_PBE0_in_eV": 2.95}, "structure": {"cell": {"a": 6.632, "c": 8.247}, "sites": [["K", "2a", 0, 0, 0], ["Ag", "4d", 0, 0.5, 0.25], ["P", "2b", 0, 0, 0.5], ["S", "8i", 0.1813, 0.1813, 0.3601]], "relaxed_in": "r²SCAN", "starting_structure": "a measured one from the Crystallography Open Database"}, "notes_on_the_results": {"notes": ["Band gap (PBE0): 2.95 eV, indirect, from the zone-boundary point k = (0, 0, 1) to Γ. The least direct gap is 3.51 eV, at the zone-boundary point k = (0, 0, 1). r²SCAN's own gap is 1.61 eV, and its least direct gap is 2.08 eV. Here k is in the reciprocal axes of the conventional cell."]}, "run_times": {"this_calculation": ["PBE0 single point with band energies (8 atoms, 75 k-points, bands at 3 k-points): 21 s on 16 vCPUs (AMD EPYC)."]}}